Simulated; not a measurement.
{"formula": "ZnWO4", "space_group": "P2/c", "property": "the elastic constants, and the bulk, shear and Young's moduli", "method": {"name": "small strains, starting from the crystal as relaxed in PBE+U (U = 6.2 eV on W)", "program": "our DFT code", "run_in": "PBE+U", "as_run": ["Our DFT code strained the relaxed crystal, in PBE+U."], "by_quantity": ["bulk modulus: PBE+U, Hill's mean"], "in_general": "The cell is strained slightly along each independent direction, its atoms are relaxed, and the elastic constants are read from the stresses, in the ground state's own method and magnetic order. The moduli are Hill's means for a dense polycrystal at 0 K. They say how a perfect crystal gives at first, and nothing of when it yields or breaks. Our DFT code, VASP or ABINIT gives the forces and stresses, and our own scripts fit the constants to them. Outside our DFT code they also relax the atoms, and they correct VASP's stress for its cutoff."}, "notes": ["Our DFT code strained the relaxed crystal, in PBE+U."], "values": {"bulk_modulus_in_GPa": 135, "shear_modulus_in_GPa": 44, "Young's_modulus_in_GPa": 120}, "structure": {"cell": {"a": 4.737, "b": 5.807, "c": 4.976, "beta": 91.03}, "sites": [["Zn", "2e", 0, 0.1802, 0.25], ["W", "2f", 0.5, 0.6805, 0.25], ["O", "4g", 0.2441, 0.1272, 0.5968], ["O", "4g", 0.2858, 0.3941, 0.0632]], "relaxed_in": "PBE+U (U = 6.2 eV on W)", "starting_structure": "a measured one from the Crystallography Open Database"}, "notes_on_the_results": {"notes": ["Elastic constants in GPa (atoms relaxed under strains of about 1%, x along a and y in the plane of a and b): C₁₁ = 211, C₁₂ = 88.1, C₁₃ = 109, C₂₂ = 173, C₂₃ = 107, C₃₃ = 268, C₄₄ = 58.5, C₅₅ = 61.1, C₆₆ = 17.0, C₁₅ = 16.1, C₂₅ = 20.3, C₃₅ = 5.1, C₄₆ = 2.9.", "A polycrystal, by Hill's mean: bulk modulus 135 GPa, shear modulus 44.5 GPa, Young's modulus 120 GPa, Poisson's ratio 0.35."]}, "run_times": {"this_calculation": ["Our DFT code, PBE+U relaxation in a fixed cell for the elastic constants, 7 runs (12 atoms, 150 k-points): from 4 s (1 step) to 82 s (8 steps) on 16 vCPUs (Intel Xeon), summing to 4.4 min.", "Our DFT code, PBE+U relaxation in a fixed cell for the elastic constants, 2 runs (12 atoms, 150 k-points, 6 steps): 51 s each on 4 vCPUs (Intel Xeon).", "Together these used 78 vCPU-minutes."]}}